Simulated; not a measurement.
{"formula": "Sr2MgAu3Sn4", "space_group": "P-4m2", "property": "plasma frequency and Fermi velocity", "method": {"name": "r²SCAN", "program": "The DFT code and BoltzTraP2 26.3.1", "known_error": "In our tests on 28 metals, its plasma frequencies missed the measured ones by 13% in the median and were mostly too high, most of all in the magnets Fe and FeSn, at 1.7 and 2.6 times the measured."}, "notes": ["BoltzTraP2 interpolated the bands from 1350 irreducible k-points. The sums over the Fermi surface are at 300 K, without spin–orbit coupling. The plasma frequency is Drude's, unscreened. All electrons are taken to have one mean free path λ, which isn't calculated. Correlations that make electrons heavier are left out.", "The remaining notes are on the crystal's structure and ground state.", "r²SCAN puts grey tin, the reference for Sn, about 0.1 eV per atom too far below white tin, the metal (against the real difference in Mehl et al., arXiv:2010.07168). So a metal's formation energy can be about 0.1 eV too high for each Sn atom, as our fit to measured intermetallics also finds, with a wide scatter. That changes its energy above the hull only where elemental Sn is a competing phase."], "structure": {"cell": {"a": 4.579, "c": 12.072}, "sites": [["Sr", "2g", 0, 0.5, 0.2518], ["Mg", "1a", 0, 0, 0], ["Au", "1b", 0.5, 0.5, 0], ["Au", "2g", 0, 0.5, 0.6381], ["Sn", "1c", 0.5, 0.5, 0.5], ["Sn", "1d", 0, 0, 0.5], ["Sn", "2g", 0, 0.5, 0.8605]], "relaxed_in": "r²SCAN", "starting_structure": "a calculated one from the Alexandria database"}, "values": {"plasma_frequency_eV": 4.35, "rms_fermi_velocity_1e5_m_per_s": 7.4, "resistivity_times_mean_free_path_1e-16_ohm_m2": 20.2, "lowest_plasma_frequency_eV": 3.54, "highest_plasma_frequency_eV": 4.7, "resistivity_times_mean_free_path_along_best_axis_1e-16_ohm_m2": 17.6, "resistivity_times_mean_free_path_along_worst_axis_1e-16_ohm_m2": 28.7}, "ground_state": {"method": "r²SCAN", "program": "dft", "energy_above_hull_meV_per_atom": 42, "magnetic_order": "none"}, "notes_on_the_results": {"notes": ["The plasma frequency is 4.70 eV in the ab plane and 3.54 along c, with a root mean square of 4.35. On their own k-mesh, these sums have 0.33 states per eV and atom at the Fermi level.", "The resistivity times λ is 17.6 × 10⁻¹⁶ Ω m² in the ab plane and 28.7 along c, with a harmonic mean of 20.2."]}, "run_times": {"this_property": ["r²SCAN single point with band energies (10 atoms, 196 k-points, bands at 40 k-points): 31 s on 4 vCPUs (AMD EPYC).", "r²SCAN single point with band energies, 8 runs (10 atoms, 196 k-points): from 16 s (bands at 92 k-points) to 66 s (bands at 1,350 k-points) on 16 vCPUs (AMD EPYC), summing to 5.3 min.", "BoltzTraP2, band interpolation and Boltzmann transport, 5 runs (10 atoms): from 8 s (5 bands, 40 irreducible k-points) to 26 s (6 bands, 1,350 irreducible k-points) on 4 vCPUs (AMD EPYC), summing to 61 s.", "Together these used 91 vCPU-minutes."]}}